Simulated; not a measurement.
{"formula": "ZnGa3Al4", "space_group": "Pmna", "property": "optical response and colour of a metal", "method": {"name": "r²SCAN", "program": "dft", "known_error": "In our tests on 21 metals, its reflectance near 633 nm missed the measured one by 4 percentage points in the median, but by 19 to 28 in copper, TiN and AuAl₂, and in an earlier test by 38 in VN."}, "notes": ["The spectrum is that of independent particles, without local fields or spin–orbit coupling. The free electrons' damping isn't calculated, but taken as 0.1 eV. The transitions between bands are smeared by 0.1 eV, and their lifetimes, which would smooth peaks and dips, are left out.", "A reflectance is a flat surface's at normal incidence, and the colour is that of its mirror reflection in daylight. They and ε are means over polarisations. The film is free-standing and has that mean ε, and the sunlight is AM1.5G. The sphere is far smaller than the wavelength, and a value for a range is a mean over photon energy.", "The lowest plasmon is taken as the first energy at which ε₁ rises through zero with an ε₂ under 2, or under 5 if that zero is sharp. The strongest peak of energy loss can lie far higher. Over 8 eV ε₁ often grazes zero, so the plasmon can be many eV wide, and another zero could have counted. Its energy hasn't been tested against measurement."], "structure": {"cell": {"a": 5.692, "b": 5.673, "c": 8.024}, "sites": [["Zn", "2a", 0, 0, 0], ["Ga", "2d", 0, 0.5, 0], ["Ga", "4g", 0.25, 0.242, 0.25], ["Al", "2b", 0.5, 0, 0], ["Al", "2c", 0.5, 0.5, 0], ["Al", "4g", 0.25, 0.7484, 0.25]], "relaxed_in": "r²SCAN", "starting_structure": "a calculated one from the Alexandria database"}, "values": {"unscreened_plasma_energy_of_free_electrons_eV": 10.0, "polarisation_of_plasmon_and_onset": "none, as they are those of the mean ε", "lowest_plasmon_eV": 14.79, "interband_onset_eV": null, "reflectance_percent": {"450 nm": 92, "550 nm": 92, "633 nm": 92, "650 nm": 92}, "permittivity_at_633_nm": {"ε1": -60, "ε2": 23}, "interband_ε2": {"0.5 eV": 263, "0.75 eV": 102, "1 eV": 50, "1.25 eV": 48, "1.5 eV": 49, "2 eV": 20, "3 eV": 5.6, "5 eV": 1.1}, "plasmonic_quality_−ε1/ε2_at_633_nm": 2.7, "colour_CIELAB": {"L*": 97, "a*": 0, "b*": 0, "C*": 0}, "sunlight_absorbed_by_an_opaque_piece_percent": 8, "daylight_through_a_10_nm_film_percent": 8, "width_of_hyperbolic_range_eV": 0.0, "absorption_of_a_small_sphere_in_water_um2_per_um3": {"400 to 700 nm": 2.1, "700 to 1350 nm": 0.71}, "mean_interband_ε2_from_800_to_2500_nm": 85}, "ground_state": {"method": "r²SCAN", "program": "dft", "energy_above_hull_meV_per_atom": 81, "magnetic_order": "none"}, "notes_on_the_results": {"notes": ["With the transitions between bands, the lowest plasmon lies at 14.79 eV, where the mean ε₁ rises through zero and ε₂, with the free electrons' part, is 0.11.", "The mean ε₂ of the transitions between bands is already over 1 at 0.3 eV, the lowest energy that is looked at, so no onset is given. A clear window, in which it stays under 1 just above the plasmon, is looked for only where the plasmon lies under 5 eV.", "The absorption of a small sphere of it in water has no strong, clear peak between 0.5 and 5 eV, but rises to 19 μm² per μm³ by 5 eV. The sphere's plasmon needs ε₁ near −3.5 and a small ε₂.", "The remaining notes are on the crystal's structure and ground state.", "The crystal's relaxation began in space group P2/m with 16 atoms in the primitive cell, and ended within 0.03 Å of the higher symmetry of space group Pmna."]}, "run_times": {"this_property": ["r²SCAN single point with independent-particle optics (16 atoms, 240 k-points, 120-point k-mesh for the optics, 146 bands, k·p interpolation between the k-points): 4.3 min on 4 vCPUs (AMD EPYC)."]}}